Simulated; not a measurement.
{"formula": "PtSiBi", "space_group": "R-3m", "property": "Bader charges", "method": {"name": "r²SCAN+rVV10, with Bader's analysis of the density", "program": "our DFT code", "known_error": "In our tests on over 100 crystals, our DFT code's and VASP's mean charges of an element differed by 0.01 e in the median, and by about 0.3 e at most, in perchlorates, where our DFT code's match a calculation with all the electrons."}, "notes": ["A Bader charge is not an oxidation state: in a salt it's usually smaller, and in an alloy it also counts how the atoms share the space.", "Our own script averages the atoms' charges, and gives any maximum of the density on a bond between two like atoms of a non-metal or metalloid to those atoms.", "Electrons between the atoms, as in an electride, count as an atom's unless the density has a maximum there.", "The values leave out spin–orbit coupling."], "structure": {"cell": {"a": 4.016, "c": 27.624}, "sites": [["Pt", "6c", 0, 0, 0.1093], ["Si", "6c", 0, 0, 0.1969], ["Bi", "6c", 0, 0, 0.3833]], "relaxed_in": "r²SCAN+rVV10", "starting_structure": "a calculated one from the Alexandria database"}, "values": {"mean_charges_e": {"Pt": -1.72, "Si": 1.34, "Bi": 0.38}, "mean_basin_volumes_Å3": {"Pt": 24.5, "Si": 11.0, "Bi": 28.8}}, "ground_state": {"method": "r²SCAN+rVV10", "program": "our DFT code", "energy_above_hull_meV_per_atom": 59, "magnetic_order": "none"}, "run_times": {"this_property": ["Our DFT code, r²SCAN+rVV10 single point with Bader charges (6 atoms, 784 k-points): 16 s on 4 vCPUs (AMD EPYC)."]}}